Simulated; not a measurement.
{"formula": "CaGa2As2O7", "space_group": "R32", "property": "Seebeck coefficient against doping and temperature", "of": {"carriers": "holes"}, "method": {"name": "Boltzmann equation at a constant relaxation time, on HSE06's bands with spin–orbit coupling, as our own script fitted them to its levels and r²SCAN's", "program": "The DFT code and BoltzTraP2 26.3.1", "known_error": "In our only tests with gaps over 1 eV in r²SCAN, on three oxides and TiCoSb, whose gaps reach 2.2 eV, it fell short of all 14 measured coefficients, typically by a third."}, "notes": ["BoltzTraP2 interpolated the bands from 110 k-points that symmetry leaves distinct, and misses further points near the edges by about 1 meV.", "Each mass is that of one parabolic band with as many holes and the same conductivity or Seebeck coefficient.", "The values without an axis are for grains of all orientations side by side.", "While one sign of carrier conducts, the coefficient depends on how the relaxation time changes with energy, and not on its length. The second set of values has scattering in proportion to the density of states, which in doped crystals missed measurements by more, nearly always falling short, and sometimes had the wrong sign.", "Doping only moves the Fermi level in the static crystal's bands, which is crude at 10²¹ per cm³. Phonon drag and polarons are left out, and whether the crystal can be so doped or so heated isn't calculated.", "The remaining notes are on the crystal's structure and ground state.", "The gap in r²SCAN is typically 20 to 30% too narrow, by our tests."], "caution": "Some of these results are doubtful; see the notes after them.", "values": {"net_doping_per_cm3": [1e+18, 1e+19, 1e+20, 1e+21], "seebeck_coefficient_microvolt_per_K": {"300 K": [740, 542, 348, 170], "600 K": [812, 614, 416, 219], "900 K": [839, 641, 442, 243]}, "seebeck_coefficient_with_scattering_by_density_of_states_microvolt_per_K": {"300 K": [616, 419, 228, 91], "600 K": [766, 568, 372, 196], "900 K": [838, 640, 442, 254]}, "seebeck_coefficient_by_axis_microvolt_per_K": {"a": {"300 K": [759, 561, 366, 180], "600 K": [827, 628, 430, 233], "900 K": [860, 662, 463, 265]}, "c": {"300 K": [729, 531, 338, 164], "600 K": [803, 604, 406, 209], "900 K": [823, 625, 426, 226]}}, "conductivity_over_relaxation_time_1e18_per_ohm_m_s": {"300 K": [0.0082, 0.082, 0.8, 7.0], "600 K": [0.0057, 0.057, 0.56, 5.3], "900 K": [0.0046, 0.046, 0.46, 4.4]}, "conductivity_over_relaxation_time_by_axis_1e18_per_ohm_m_s": {"a": {"300 K": [0.0044, 0.044, 0.44, 4.1], "600 K": [0.0034, 0.034, 0.34, 3.3], "900 K": [0.003, 0.03, 0.3, 2.9]}, "c": {"300 K": [0.016, 0.16, 1.5, 13], "600 K": [0.01, 0.1, 1.0, 9.2], "900 K": [0.0077, 0.077, 0.77, 7.2]}}, "fermi_level_below_the_valence_band_top_eV": {"300 K": [-0.15, -0.09, -0.03, 0.04], "600 K": [-0.37, -0.25, -0.13, -0.01], "900 K": [-0.61, -0.43, -0.25, -0.06]}, "conductivity_mass_in_electron_masses": {"300 K": [3.4, 3.4, 3.5, 4.0], "600 K": [5.0, 5.0, 5.0, 5.4], "900 K": [6.1, 6.2, 6.2, 6.5]}, "seebeck_mass_in_electron_masses": {"300 K": [6.7, 6.8, 6.9, 7.4], "600 K": [5.9, 5.9, 5.9, 5.6], "900 K": [4.9, 4.9, 4.8, 4.6]}, "highest_power_factor_over_relaxation_time_1e10_W_per_m_K2_s": {"300 K": 20, "600 K": 25, "900 K": 26}, "doping_at_that_power_factor_per_cm3": {"300 K": 1e+21, "600 K": 1e+21, "900 K": 1e+21}, "seebeck_coefficient_at_that_power_factor_microvolt_per_K": {"300 K": 170, "600 K": 219, "900 K": 243}, "gap_of_these_bands_eV": 5.3}, "structure": {"cell": {"a": 5.174, "c": 23.58}, "sites": [["Ca", "3a", 0, 0, 0], ["Ga", "6c", 0, 0, 0.425], ["As", "6c", 0, 0, 0.2317], ["O", "3b", 0, 0, 0.5], ["O", "18f", 0.0264, 0.3103, 0.2704]], "relaxed_in": "r²SCAN", "starting_structure": "a calculated one from the Open Quantum Materials Database"}, "ground_state": {"method": "r²SCAN", "program": "dft", "energy_above_hull_meV_per_atom": 21, "magnetic_order": "none"}, "notes_on_the_results": {"notes": ["The bands are r²SCAN's, corrected by a fit to HSE06's own levels at 35 k-points. Near the edges the fit misses a point that is left out of it by about 2 meV, on average.", "The bands have a gap of 5.30 eV, against a gap of 4.40 eV in r²SCAN with spin–orbit coupling.", "Within 0.3 eV of their top, the valence bands have maxima at Γ (one valley), at the zone-boundary point k = (0.5, 0, 0.5) (3 valleys, 0.04 eV lower) and at a point near k = (0.29, 0.36, 1) (2 valleys, in one spin–orbit branch, 0.18 eV lower). Here k is in the reciprocal axes of the conventional cell. Valleys with a barrier of under 15 meV between them count as one. Where the coupling parts the spins, a valley that is named for a point may lie beside it.", "The highest power factor is sought among the dopings of 10¹⁷ to 10²¹ per cm³ that give the coefficient the carriers' own sign, and leave the Fermi level within 0.5 eV of the gap. At 300, 600 and 900 K it is still rising at one of those limits."]}, "run_times": {"this_property": ["r²SCAN+SOC single point with band energies, 3 runs (12 atoms, 49 k-points): from 9 s (bands at 9 k-points) to 42 s (bands at 124 k-points) on 16 vCPUs (AMD EPYC), summing to 66 s.", "r²SCAN+SOC single point with band energies (12 atoms, 49 k-points, bands at 5 k-points): 22 s on 4 vCPUs (AMD EPYC).", "Gaussian-process model of a hybrid's correction to the bands, 3 runs: 1 s each on 4 vCPUs (Intel Xeon), summing to 3 s.", "HSE06+SOC single point with band energies, 2 runs (12 atoms, 25 k-points, light settings): 2.6 min (bands at 12 k-points) and 4.9 min (bands at 18 k-points) on 16 vCPUs (AMD EPYC).", "BoltzTraP2, band interpolation and Boltzmann transport (12 atoms, 14 bands, 110 irreducible k-points): 6 s on 4 vCPUs (Intel Xeon).", "BoltzTraP2, band interpolation and search for valleys (12 atoms, 14 bands, 110 irreducible k-points): 2 s on 4 vCPUs (Intel Xeon).", "Together these used 2.3 vCPU-hours."]}}